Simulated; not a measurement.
{"formula": "Cs2PdH4", "space_group": "P4_2/mnm", "property": "Seebeck coefficient against doping and temperature", "of": {"carriers": "holes"}, "method": {"name": "Boltzmann equation at a constant relaxation time, on r²SCAN's bands with spin–orbit coupling and without rVV10", "program": "The DFT code and BoltzTraP2 26.3.1", "known_error": "In our only tests with gaps over 1 eV in r²SCAN, on three oxides and TiCoSb, whose gaps reach 2.2 eV, it fell short of all 14 measured coefficients, typically by a third. Our checks add no k-points between the lines that a note describes, so a value can occasionally be off by several times what they show, above all where many bands cross near an edge, as in a supercell."}, "notes": ["Each mass is that of one parabolic band with as many holes and the same conductivity or Seebeck coefficient.", "The values without an axis are for grains of all orientations side by side.", "While one sign of carrier conducts, the coefficient depends on how the relaxation time changes with energy, and not on its length. The second set of values has scattering in proportion to the density of states, which in doped crystals missed measurements by more, nearly always falling short, and sometimes had the wrong sign.", "Doping only moves the Fermi level in the static crystal's bands, which is crude at 10²¹ per cm³. Phonon drag and polarons are left out, and whether the crystal can be so doped or so heated isn't calculated.", "The remaining notes are on the crystal's structure and ground state.", "The gap in r²SCAN+rVV10 is typically 20 to 30% too narrow, by our tests."], "caution": "Some of these results are doubtful; see the notes after them.", "structure": {"cell": {"a": 6.137, "c": 8.741}, "sites": [["Cs", "4d", 0, 0.5, 0.25], ["Pd", "2a", 0, 0, 0], ["H", "4e", 0, 0, 0.1885], ["H", "4f", 0.19, 0.19, 0]], "relaxed_in": "r²SCAN+rVV10", "starting_structure": "a calculated one from the Materials Project"}, "values": {"net_doping_per_cm3": [1e+18, 1e+19, 1e+20, 1e+21], "seebeck_coefficient_microvolt_per_K": {"300 K": [802, 604, 406, 208], "600 K": [828, 630, 431, 229], "900 K": [833, 635, 436, 233]}, "seebeck_coefficient_with_scattering_by_density_of_states_microvolt_per_K": {"300 K": [795, 597, 400, 218], "600 K": [867, 669, 470, 273], "900 K": [875, 676, 478, 276]}, "seebeck_coefficient_by_axis_microvolt_per_K": {"a": {"300 K": [822, 624, 425, 224], "600 K": [836, 637, 438, 235], "900 K": [839, 640, 441, 238]}, "c": {"300 K": [782, 583, 385, 189], "600 K": [818, 620, 421, 220], "900 K": [825, 627, 428, 225]}}, "conductivity_over_relaxation_time_1e18_per_ohm_m_s": {"300 K": [0.0023, 0.023, 0.23, 2.2], "600 K": [0.0017, 0.017, 0.17, 1.6], "900 K": [0.0013, 0.013, 0.13, 1.3]}, "conductivity_over_relaxation_time_by_axis_1e18_per_ohm_m_s": {"a": {"300 K": [0.0017, 0.017, 0.17, 1.7], "600 K": [0.0014, 0.014, 0.14, 1.4], "900 K": [0.0012, 0.012, 0.11, 1.1]}, "c": {"300 K": [0.0034, 0.034, 0.34, 3.0], "600 K": [0.0022, 0.022, 0.22, 2.0], "900 K": [0.0017, 0.017, 0.17, 1.6]}}, "fermi_level_below_the_valence_band_top_eV": {"300 K": [-0.19, -0.13, -0.07, 0.0], "600 K": [-0.42, -0.3, -0.18, -0.05], "900 K": [-0.66, -0.48, -0.3, -0.11]}, "conductivity_mass_in_electron_masses": {"300 K": [12, 12, 12, 13], "600 K": [17, 17, 17, 18], "900 K": [21, 21, 21, 22]}, "seebeck_mass_in_electron_masses": {"300 K": [11, 11, 11, 10], "600 K": [6.7, 6.7, 6.6, 6.1], "900 K": [4.6, 4.6, 4.6, 4.2]}, "highest_power_factor_over_relaxation_time_1e10_W_per_m_K2_s": {"300 K": 9.3, "600 K": 8.3, "900 K": 6.9}, "doping_at_that_power_factor_per_cm3": {"300 K": 1e+21, "600 K": 1e+21, "900 K": 1e+21}, "seebeck_coefficient_at_that_power_factor_microvolt_per_K": {"300 K": 208, "600 K": 229, "900 K": 233}, "gap_of_these_bands_eV": 3.18}, "ground_state": {"method": "r²SCAN+rVV10", "program": "dft", "energy_above_hull_meV_per_atom": 0, "magnetic_order": "none"}, "notes_on_the_results": {"notes": ["The holes are so heavy that they may hop rather than move in bands, which the calculation assumes.", "The bands have a gap of 3.18 eV, against a gap of 3.22 eV without spin–orbit coupling.", "Within 0.3 eV of their top, the valence bands have maxima at Γ (one valley) and at A (one valley, 0.04 eV lower). Valleys with a barrier of under 15 meV between them count as one. Where two bands cross, the interpolation can make the crossing look like a valley.", "The sums count the calculated bands' states within 1.2 eV of the band edges, with BoltzTraP2's limit on the Fermi function's argument (fd._FD_XMAX) set to 60. For the second set, our script finds the mean squared velocity at each energy in bins of 0.005 meV, on up to eight randomly shifted k-meshes.", "BoltzTraP2 interpolated the bands from 292 k-points that symmetry leaves distinct, and misses further points near the edges by about 1 meV. The crystal's lattice planes lie up to 8.7 Å apart, so each k-point near a band edge was put on a line of 12 across the zone, at right angles to those planes. As a check, the sums were repeated with lines of half as many, and with a Fourier series that is smoother from one line to the next, each time with other random shifts. That changes the given tables of Seebeck coefficients and conductivities by 2% or less, with a coefficient's size taken as at least 86 μV/K and at most 500.", "The highest power factor is sought among the dopings of 10¹⁷ to 10²¹ per cm³ that give the coefficient the carriers' own sign, and leave the Fermi level within 0.5 eV of the gap. At 300, 600 and 900 K it is still rising at one of those limits."]}, "run_times": {"this_property": ["r²SCAN single point, 2 runs (14 atoms): 7 s (36 k-points) and 12 s (108 k-points) on 4 vCPUs (AMD EPYC).", "r²SCAN single point with band energies, 2 runs (14 atoms, 36 k-points): 9 s (bands at 10 k-points) and 15 s (bands at 42 k-points) on 4 vCPUs (AMD EPYC).", "r²SCAN+SOC single point with band energies, 3 runs (14 atoms, 36 k-points): from 11 s (bands at 35 k-points) to 21 s (bands at 68 k-points) on 16 vCPUs (AMD EPYC), summing to 45 s.", "r²SCAN+SOC single point with band energies (14 atoms, 36 k-points, bands at 195 k-points): 4.9 min on 16 vCPUs (Intel Xeon).", "BoltzTraP2, band interpolation and Boltzmann transport, 3 runs (14 atoms, 16 bands): from 15 s (292 irreducible k-points) to 18 s (213 irreducible k-points) on 4 vCPUs (AMD EPYC), summing to 49 s.", "BoltzTraP2, band interpolation and search for valleys (14 atoms, 16 bands, 103 irreducible k-points): 2 s on 4 vCPUs (AMD EPYC).", "Together these used 96 vCPU-minutes."]}}